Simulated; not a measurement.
{"formula": "V3OF11", "space_group": "P1", "property": "electric field gradients and quadrupole couplings", "method": {"name": "r²SCAN+U+rVV10 (U = 1 eV on V)", "program": "dft", "known_error": "In our tests on 74 crystals, none a known magnet or with a U, 83 quadrupole couplings lay typically 10% from the measured ones, but small ones can be far off, and in four salts with nearly degenerate d orbitals Fe's Mössbauer splittings were mostly 1.6 to 3 times too large."}, "notes": ["The gradients are for atoms at rest. Vzz is the tensor's principal value of largest size. A coupling is the size of eQVzz/h, for the isotope's tabulated quadrupole moment Q (Stone, IAEA, INDC(NDS)-0833, 2021). A site's number counts its element's sites in the structure's order.", "The gradients are those of the magnetic state, whose order, uneven filling of the orbitals or slight distortion can give a site a gradient or an asymmetry that the structure's symmetry forbids. Where it makes a site's atoms differ, the largest is given. An NQR line leaves out the hyperfine field of that order, which would split it.", "The remaining notes are on the crystal's structure and ground state.", "In our tests on five chlorides and bromides, the gap in r²SCAN with a U was up to 1.5 eV too narrow. We have tested no fluoride, whose gap may be several eV too narrow.", "r²SCAN+U+rVV10 can choose the wrong magnetic order, or give one to a crystal that really has none.", "A U can give moments to a compound with one d electron that really has none, as it does the metal SrVO₃, and VO₂, whose ions really pair."], "caution": "Some of these results are doubtful; see the notes after them.", "values": {"sites": {"V1": {"Vzz_1e21_V_per_m2": 3.92, "asymmetry": 0.66, "Vzz_axis": "towards a neighbouring F", "isotope": "51V", "quadrupole_coupling_size_MHz": 4.93, "highest_NQR_line_MHz": 1.01}, "V2": {"Vzz_1e21_V_per_m2": 3.97, "asymmetry": 0.67, "Vzz_axis": "towards a neighbouring F", "isotope": "51V", "quadrupole_coupling_size_MHz": 4.99, "highest_NQR_line_MHz": 1.02}, "V3": {"Vzz_1e21_V_per_m2": -3.98, "asymmetry": 0.12, "Vzz_axis": "towards a neighbouring F", "isotope": "51V", "quadrupole_coupling_size_MHz": 5.01, "highest_NQR_line_MHz": 1.07}, "V4": {"Vzz_1e21_V_per_m2": 9.29, "asymmetry": 0.8, "Vzz_axis": "at 90° to its shortest bond (to O)", "isotope": "51V", "quadrupole_coupling_size_MHz": 11.7, "highest_NQR_line_MHz": 2.33}, "V5": {"Vzz_1e21_V_per_m2": 9.28, "asymmetry": 0.79, "Vzz_axis": "at 90° to its shortest bond (to O)", "isotope": "51V", "quadrupole_coupling_size_MHz": 11.7, "highest_NQR_line_MHz": 2.33}, "V6": {"Vzz_1e21_V_per_m2": -3.97, "asymmetry": 0.12, "Vzz_axis": "towards a neighbouring F", "isotope": "51V", "quadrupole_coupling_size_MHz": 4.99, "highest_NQR_line_MHz": 1.07}, "O1": {"Vzz_1e21_V_per_m2": -3.9, "asymmetry": 0.46, "isotope": "17O", "quadrupole_coupling_size_MHz": 2.42, "highest_NQR_line_MHz": 0.698}, "O2": {"Vzz_1e21_V_per_m2": -3.89, "asymmetry": 0.47, "isotope": "17O", "quadrupole_coupling_size_MHz": 2.41, "highest_NQR_line_MHz": 0.696}, "F1": {"Vzz_1e21_V_per_m2": 4.29, "asymmetry": 0.6}, "F2": {"Vzz_1e21_V_per_m2": 2.75, "asymmetry": 0.12}, "F3": {"Vzz_1e21_V_per_m2": 4.25, "asymmetry": 0.61}, "F4": {"Vzz_1e21_V_per_m2": 12.2, "asymmetry": 0.22}, "F5": {"Vzz_1e21_V_per_m2": 13.3, "asymmetry": 0.17}, "F6": {"Vzz_1e21_V_per_m2": 13.3, "asymmetry": 0.17}, "F7": {"Vzz_1e21_V_per_m2": 12.6, "asymmetry": 0.24}, "F8": {"Vzz_1e21_V_per_m2": 2.64, "asymmetry": 0.17}, "F9": {"Vzz_1e21_V_per_m2": 6.9, "asymmetry": 0.81}, "F10": {"Vzz_1e21_V_per_m2": 6.91, "asymmetry": 0.82}, "F11": {"Vzz_1e21_V_per_m2": 7.15, "asymmetry": 0.96}, "F12": {"Vzz_1e21_V_per_m2": 2.69, "asymmetry": 0.1}, "F13": {"Vzz_1e21_V_per_m2": 7.13, "asymmetry": 0.95}, "F14": {"Vzz_1e21_V_per_m2": 12.5, "asymmetry": 0.2}, "F15": {"Vzz_1e21_V_per_m2": 10.5, "asymmetry": 0.15}, "F16": {"Vzz_1e21_V_per_m2": 10.5, "asymmetry": 0.15}, "F17": {"Vzz_1e21_V_per_m2": 12.2, "asymmetry": 0.35}, "F18": {"Vzz_1e21_V_per_m2": 12.2, "asymmetry": 0.35}, "F19": {"Vzz_1e21_V_per_m2": 12.2, "asymmetry": 0.26}, "F20": {"Vzz_1e21_V_per_m2": 2.5, "asymmetry": 0.13}, "F21": {"Vzz_1e21_V_per_m2": 4.3, "asymmetry": 0.54}, "F22": {"Vzz_1e21_V_per_m2": 4.24, "asymmetry": 0.54}}}, "structure": {"cell": {"a": 4.957, "b": 5.352, "c": 13.858, "alpha": 81.53, "beta": 89.96, "gamma": 89.55}, "sites": [["V", "1a", 0, 0, 0], ["V", "1a", 0.0012, 0.667, 0.667], ["V", "1a", 0.0185, 0.357, 0.3355], ["V", "1a", 0.486, 0.4697, 0.0065], ["V", "1a", 0.487, 0.1368, 0.6736], ["V", "1a", 0.5189, 0.8568, 0.3357], ["O", "1a", 0.3205, 0.2138, 0.0357], ["O", "1a", 0.3217, 0.8808, 0.7027], ["F", "1a", 0.1474, 0.0488, 0.8858], ["F", "1a", 0.1462, 0.377, 0.2184], ["F", "1a", 0.1486, 0.715, 0.5528], ["F", "1a", 0.2094, 0.0411, 0.3705], ["F", "1a", 0.2046, 0.3593, 0.7031], ["F", "1a", 0.2036, 0.6925, 0.0359], ["F", "1a", 0.3297, 0.545, 0.369], ["F", "1a", 0.4041, 0.8832, 0.2168], ["F", "1a", 0.4027, 0.5551, 0.8847], ["F", "1a", 0.4031, 0.2224, 0.5518], ["F", "1a", 0.6454, 0.1757, 0.7821], ["F", "1a", 0.6471, 0.837, 0.4525], ["F", "1a", 0.6449, 0.5081, 0.115], ["F", "1a", 0.7103, 0.1731, 0.3017], ["F", "1a", 0.7067, 0.4976, 0.634], ["F", "1a", 0.7057, 0.8307, 0.9667], ["F", "1a", 0.8064, 0.3222, 0.9663], ["F", "1a", 0.8077, 0.9894, 0.6336], ["F", "1a", 0.8296, 0.671, 0.3002], ["F", "1a", 0.9045, 0.3382, 0.4541], ["F", "1a", 0.9069, 1.0038, 0.12], ["F", "1a", 0.9094, 0.67, 0.7872]], "relaxed_in": "r²SCAN+U+rVV10 (U = 1 eV on V)", "starting_structure": "a calculated one from the Materials Project"}, "ground_state": {"method": "r²SCAN+U+rVV10", "program": "dft", "energy_above_hull_meV_per_atom": 13, "magnetic_order": "ferrimagnetic", "kind_of_order_is_decided_in_this_method": false}, "notes_on_the_results": {"notes": ["By Löwdin's projections, V3's d orbitals hold 2.93 electrons, and dxy + dx²−y² − (dxz + dyz)/2 − dz² is +0.47, with z along the axis of Vzz; V4's d orbitals hold 3.01 electrons, and dxy + dx²−y² − (dxz + dyz)/2 − dz² is +0.25, with z along the axis of Vzz; V5's d orbitals hold 3.01 electrons, and dxy + dx²−y² − (dxz + dyz)/2 − dz² is +0.25, with z along the axis of Vzz. These counts move charge from anions to cations, so they compare only between sites with like neighbours, and to about 0.03 electron. A positive imbalance makes Vzz more positive, but uneven p orbitals, which aren't counted, often outweigh it.", "Where the asymmetry is near 1, Vzz's sign and axis say little.", "The remaining notes are on the crystal's structure and ground state.", "Another structure of this formula, one from the Materials Project in space group Pc, lies 6 meV per atom below the crystal.", "The magnetic order is undecided, since the lowest states are too close to rank with confidence.", "The electrons with a U may settle in several states, and this is the lowest that a search found in this cell."]}, "run_times": {"this_property": ["r²SCAN+U+rVV10 single point with electric field gradients (30 atoms, 112 k-points, spin-polarised): 3.3 min on 16 vCPUs (Intel Xeon).", "r²SCAN+U+rVV10 single point (30 atoms, 112 k-points, spin-polarised): 3.6 min on 16 vCPUs (Intel Xeon).", "Together these used 1.8 vCPU-hours."]}}